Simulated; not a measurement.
{"material": "BaCu4As2", "space_group": "R-3m (166)", "method": "Plane-wave PAW DFT in our DFT code, on a perfect, fully ordered crystal, which may really be disordered, or stable only at another pressure or temperature. The main method, r²SCAN, relaxed it at 0 K within its space group, and searched its primitive cell for a lower electronic or magnetic state. Its Fermi surface is in r²SCAN, PBEsol, LAK (the meta-GGA of Lebeda, Aschebrock and Kümmel), HSE06 and r²SCAN with spin–orbit coupling, all from that structure and any moments, with no further search. Spin–orbit coupling is left out unless it's named. The interpolated bands were cut into sheets at a row of energies, for a thermal mean at 295 K, and Chambers's formula was summed over the electrons' semiclassical orbits on them, without magnetic breakdown. Except in any section on phonons, the scattering isn't calculated. Every state is assumed to have either the same mean free path λ or the same relaxation time, whose size then cancels from the weak-field Hall coefficient.", "definitions": "The Hall tensor R is that of E = (R B) × J, and is negative for electrons. Its mean is a third of its trace. The Hall density is 1/|eR|, from that mean, and counts the carriers only for a single round pocket. ρλ is the resistivity times an equal path, and its mean is that of the mean conductivity. The Hall mobility is the size of the mean R over the mean resistivity, so in an anisotropic metal it mixes directions. It's left out where the anisotropy is extreme, or puts it above the mobility for every choice of axes. The ballistic conductance is per area of the named plane. x lies along a, y in the plane of a and b, and z at right angles to both.", "tests": "Our tests, as shares of a Hall tensor's largest component (or of 0.5e-10 m³/C, if that is more), for assumed scattering: in the main method, finer meshes and sheets moved about 4,000 metals' tensors at 0 K by a median 0.3%, about one in 100 by over 10%, and the worst by 56%. Our own sum over the triangles stands in for the orbits where the usual sheets failed, where ρλ differs over tenfold between directions, or where the tensors at 0 and 295 K lie very far apart. In PBEsol, VASP with BoltzTraP2 repeated 131 cells of up to 8 atoms within a median 2.5% for equal paths and 5% for equal times, though a tenth were over about 20% off, and the worst 73%. The finer settings moved the mean transverse magnetoresistance at 100 T nm by a median 0.3% of itself and up to 20%, where it's over 0.001%. HSE06's k-mesh is twice as coarse as the others', and neither it nor the phonons' meshes were tested.", "lab_check": "Our Hall coefficients missed their lab check, which was fixed beforehand for equal paths. In 15 nonmagnetic compounds at room temperature, two of them silicides and none an aluminide, the main method's differed from the measured ones by a median 59%, with one sign wrong, and 5 of 14 elements' signs were wrong too. For equal times the compounds' differed by 57%, with no sign wrong. With the phonons' own scattering they differed by 39%, with no sign wrong, in the 14 that gave a value. Most of the measurements are of films or were read off figures, and three doubtful ones were left out. Other studies of three of our worst misses, which we looked for only afterwards, differ from those used by up to tenfold and lie nearer to ours, so these figures may overstate our errors up to twofold.", "series": ["Crystals in R-3m with 2 As, 2+2 Cu and 1 X in the primitive cell: Hall coefficients"], "with_the_phonons'_scattering": "Its phonons weren't calculated, so its stability is unchecked too.", "Hall_coefficient_at_295_K_for_assumed_scattering_1e-10_m3_C": {"r²SCAN": {"equal_mean_free_paths": {"field along a": -11.2, "field along c": 7.77, "mean": -4.9}, "equal_relaxation_times": {"field along a": -11.4, "field along c": 3.27, "mean": -6.48}}, "PBEsol": {"equal_mean_free_paths": {"field along a": -6.8, "field along c": 7.25, "mean": -2.11}, "equal_relaxation_times": {"field along a": -7.89, "field along c": 1.16, "mean": -4.87}}, "LAK": {"equal_mean_free_paths": {"field along a": -12.8, "field along c": 7.16, "mean": -6.13}, "equal_relaxation_times": {"field along a": -12.0, "field along c": 5.04, "mean": -6.35}}, "HSE06": {"equal_mean_free_paths": {"field along a": -19.8, "field along c": 10.7, "mean": -9.64}, "equal_relaxation_times": {"field along a": -15.6, "field along c": 18.9, "mean": -4.07}}, "r²SCAN with spin–orbit coupling": {"equal_mean_free_paths": {"field along a": -11.2, "field along c": 7.38, "mean": -5.04}, "equal_relaxation_times": {"field along a": -11.4, "field along c": 3.19, "mean": -6.54}}}, "its_mean_for_equal_paths": {"sign": "All 5 methods with a value have it negative, though they share that assumption.", "range_across_methods_1e-10_m3_C": 7.53, "as_percent_of_their_mean_size": 140.0}, "from_that_mean": {"r²SCAN": {"sign": "as of electrons", "Hall_density_1e22_per_cm3": 1.27, "Hall_density_per_atom": 0.227, "Hall_mobility_for_each_nm_of_path_cm2_V_s": 1.49}, "PBEsol": {"sign": "as of electrons", "Hall_density_1e22_per_cm3": 2.95, "Hall_density_per_atom": 0.527, "Hall_mobility_for_each_nm_of_path_cm2_V_s": 0.841}, "LAK": {"sign": "as of electrons", "Hall_density_1e22_per_cm3": 1.02, "Hall_density_per_atom": 0.182, "Hall_mobility_for_each_nm_of_path_cm2_V_s": 1.75}, "HSE06": {"sign": "as of electrons", "Hall_density_1e22_per_cm3": 0.647, "Hall_density_per_atom": 0.116, "Hall_mobility_for_each_nm_of_path_cm2_V_s": 2.12}, "r²SCAN with spin–orbit coupling": {"sign": "as of electrons", "Hall_density_1e22_per_cm3": 1.24, "Hall_density_per_atom": 0.221, "Hall_mobility_for_each_nm_of_path_cm2_V_s": 1.52}}, "by_band_in_r²SCAN_for_equal_paths": {"about": "The bands near the Fermi level, upwards in energy, but for those with next to no part. Two that a screw axis sticks together on a face of the zone count as one.", "bands": [{"percent_of_the_conductivity": 0.9, "part_of_the_mean_Hall_coefficient_1e-10_m3_C": 0.578}, {"percent_of_the_conductivity": 3.0, "part_of_the_mean_Hall_coefficient_1e-10_m3_C": 1.11}, {"percent_of_the_conductivity": 11.5, "part_of_the_mean_Hall_coefficient_1e-10_m3_C": 2.13}, {"percent_of_the_conductivity": 31.4, "part_of_the_mean_Hall_coefficient_1e-10_m3_C": 3.11}, {"percent_of_the_conductivity": 53.2, "part_of_the_mean_Hall_coefficient_1e-10_m3_C": -11.8}]}, "magnetoresistance": {"about": "The rise of the resistivity in a field, in % and to no finer than 0.001, for equal paths. It depends only on the field times the path. A mean is over fields and currents along x, y and z. These values have no lab check.", "transverse_mean": {"r²SCAN": {"100 T nm": 1.2, "1000 T nm": 42.0}, "PBEsol": {"100 T nm": 1.6, "1000 T nm": 44.0}, "LAK": {"100 T nm": 1.0, "1000 T nm": 41.0}, "HSE06": {"100 T nm": 0.98, "1000 T nm": 47.0}, "r²SCAN with spin–orbit coupling": {"100 T nm": 1.1, "1000 T nm": 42.0}}, "longitudinal_mean": {"r²SCAN": {"100 T nm": 0.45, "1000 T nm": 13.0}, "PBEsol": {"100 T nm": 0.65, "1000 T nm": 14.0}, "LAK": {"100 T nm": 0.41, "1000 T nm": 13.0}, "HSE06": {"100 T nm": 0.39, "1000 T nm": 14.0}, "r²SCAN with spin–orbit coupling": {"100 T nm": 0.43, "1000 T nm": 13.0}}, "in_r²SCAN_at_100_T_nm": {"field along x": {"current along x": 0.35, "current along y": 0.6, "current along z": 0.71}, "field along y": {"current along x": 0.59, "current along y": 0.35, "current along z": 0.71}, "field along z": {"current along x": 2.2, "current along y": 2.2, "current along z": 0.65}}}, "Fermi_surface": {"r²SCAN": {"rho_lambda_1e-16_ohm_m2": {"along a": 29.6, "along c": 42.6, "mean": 33.0}, "mean_speed_1e5_m_s": 5.66, "ballistic_conductance_1e15_S_m2": {"(0001)": 0.183, "(10-10)": 0.244, "(11-20)": 0.241, "(10-11)": 0.245}}, "PBEsol": {"rho_lambda_1e-16_ohm_m2": {"along a": 22.3, "along c": 33.6, "mean": 25.1}, "mean_speed_1e5_m_s": 5.31, "ballistic_conductance_1e15_S_m2": {"(0001)": 0.237, "(10-10)": 0.321, "(11-20)": 0.32, "(10-11)": 0.324}}, "LAK": {"rho_lambda_1e-16_ohm_m2": {"along a": 31.4, "along c": 45.5, "mean": 35.0}, "mean_speed_1e5_m_s": 5.7, "ballistic_conductance_1e15_S_m2": {"(0001)": 0.172, "(10-10)": 0.23, "(11-20)": 0.227, "(10-11)": 0.231}}, "HSE06": {"rho_lambda_1e-16_ohm_m2": {"along a": 41.0, "along c": 58.2, "mean": 45.5}, "mean_speed_1e5_m_s": 6.46, "ballistic_conductance_1e15_S_m2": {"(0001)": 0.134, "(10-10)": 0.176, "(11-20)": 0.175, "(10-11)": 0.177}}, "r²SCAN with spin–orbit coupling": {"rho_lambda_1e-16_ohm_m2": {"along a": 29.7, "along c": 42.6, "mean": 33.0}, "mean_speed_1e5_m_s": 5.65, "ballistic_conductance_1e15_S_m2": {"(0001)": 0.183, "(10-10)": 0.243, "(11-20)": 0.24, "(10-11)": 0.245}}}, "at_0_K": {"Hall_coefficient_1e-10_m3_C": {"r²SCAN": {"equal_mean_free_paths": {"field along a": -11.8, "field along c": 8.75, "mean": -4.94}, "equal_relaxation_times": {"field along a": -11.8, "field along c": 2.9, "mean": -6.93}}, "HSE06": {"equal_mean_free_paths": {"field along a": -20.0, "field along c": 10.7, "mean": -9.74}, "equal_relaxation_times": {"field along a": -15.7, "field along c": 19.4, "mean": -3.98}}}, "largest_change_of_a_component_with_finer_meshes_and_sheets_in_r²SCAN": {"equal_mean_free_paths": {"1e-10_m3_C": 0.065, "percent_of_the_largest_component": 0.5}, "equal_relaxation_times": {"1e-10_m3_C": 0.034, "percent_of_the_largest_component": 0.3}}}, "copper_calculated_likewise": {"Hall_coefficient_at_295_K_1e-10_m3_C": {"with_the_phonons'_scattering": {"r²SCAN": -0.399, "PBEsol": -0.389, "RPBE": -0.477}, "equal_mean_free_paths": {"r²SCAN": -0.357, "PBEsol": -0.358, "LAK": -0.35, "HSE06": -0.375}, "equal_relaxation_times": {"r²SCAN": -0.452, "PBEsol": -0.453, "LAK": -0.444, "HSE06": -0.472}}, "transverse_magnetoresistance_at_100_T_nm_percent": {"r²SCAN": 0.027, "PBEsol": 0.027, "LAK": 0.027, "HSE06": 0.028}}, "structure_in_r²SCAN": {"conventional_cell": {"lengths_A": [4.1841, 4.1841, 24.7348], "angles_deg": [90.0, 90.0, 120.0]}, "primitive_vectors_A": [[2.092, 1.2078, 8.2449], [-2.092, 1.2078, 8.2449], [0.0, -2.4157, 8.2449]], "fractional_sites": [["Ba", 0.0, 0.0, 0.0], ["Cu", 0.1446, 0.1446, 0.1446], ["Cu", 0.8554, 0.8554, 0.8554], ["Cu", 0.4442, 0.4442, 0.4442], ["Cu", 0.5558, 0.5558, 0.5558], ["As", 0.2428, 0.2428, 0.2428], ["As", 0.7572, 0.7572, 0.7572]]}, "run_times": ["r²SCAN relaxation of the crystal, with a search for lower electronic states, in our DFT code (7 atoms): 212 s on 32 vCPUs (Intel Xeon).", "r²SCAN Fermi sheets at 295 K, with their orbits in a magnetic field, in our DFT code (7 atoms): 119 s on 16 vCPUs (AMD EPYC).", "r²SCAN Fermi sheets at 0 K, with their orbits in a magnetic field, in our DFT code, 2 runs (7 atoms): 31 to 55 s each on 16 vCPUs (AMD EPYC, Intel Xeon).", "PBEsol Fermi sheets at 295 K, with their orbits in a magnetic field, in our DFT code (7 atoms): 162 s on 16 vCPUs (Intel Xeon).", "LAK Fermi sheets at 295 K, with their orbits in a magnetic field, in our DFT code (7 atoms): 61 s on 16 vCPUs (AMD EPYC).", "HSE06 Fermi sheets at 295 K, with their orbits in a magnetic field, in our DFT code (7 atoms): 93 s on 16 vCPUs (AMD EPYC).", "HSE06 Fermi sheets at 0 K, with their orbits in a magnetic field, in our DFT code (7 atoms): 139 s on 16 vCPUs (Intel Xeon).", "r²SCAN with spin–orbit coupling Fermi sheets at 295 K, with their orbits in a magnetic field, in our DFT code (7 atoms): 173 s on 16 vCPUs (AMD EPYC)."]}